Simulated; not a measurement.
{"formula": "Fe3Al4", "space_group": "I4/mmm", "property": "orbital make-up of the electronic states", "method": {"name": "r²SCAN, with Löwdin's projections of the states", "program": "our DFT code", "known_error": "In our tests on 61 crystals, our DFT code and VASP agreed within 0.05 eV on a centre and 1 point on a share nine times in ten, but another choice of orbitals often changes a share by 10 to 60% of itself, and typically moves a centre by 0.1 eV, or by 0.3 for an early metal's d and 0.7 for a metal's p."}, "notes": ["Our DFT code projects the states on free atoms' orbitals, made orthogonal by Löwdin's method, and our own script averages over energy, so counts and shares are approximate.", "A shell's centre is the mean energy of the middle 80% of its filled states, over all its element's atoms, and its marks are the means around their 10% and 90% points. Its count includes its share of the bonds, so a formally empty shell has one too.", "Energies are from the Fermi level, and states are counted down to −12 eV, or −17 for Al 3p. A shell may have gaps between its marks, so its centre is a mean and needn't be a level. Weight in a distant band can pull a mark far out, and the centre too.", "Densities of states are of both spins, and are converged to about 5%, except beside narrow peaks and in dips. Those at the Fermi level are averaged over about 0.1 eV, so beside a steep edge they take in its tail.", "The rest of the states lies in shells that aren't named, such as most elements' outer s, or in no orbital, as between the atoms. Most metals' empty p shells aren't projected on, so their neighbours' counts and shares take in part of that weight.", "The remaining notes are on the crystal's structure and ground state.", "r²SCAN puts the magnetic metals Cr, Fe and Co too low in energy beside many of their compounds, so one that has been made can seem unstable, most of all where that element is among its competing phases.", "r²SCAN can give a metal moments that are too large, or that the real one lacks, and can choose the wrong order."], "caution": "The crystal's structure or ground state is in some doubt; see the notes after the results.", "structure": {"cell": {"a": 3.006, "c": 19.705}, "sites": [["Fe", "2a", 0, 0, 0], ["Fe", "4e", 0, 0, 0.2826], ["Al", "4e", 0, 0, 0.1501], ["Al", "4e", 0, 0, 0.4345]], "relaxed_in": "r²SCAN", "starting_structure": "a calculated one from the Alexandria database"}, "values": {"filled_shells": {"Fe 3d": {"electrons_per_atom": 7.0, "centre_eV": -2.08, "lower_mark_eV": -4.2, "upper_mark_eV": -0.7}, "Al 3p": {"electrons_per_atom": 2.3, "centre_eV": -4.16, "lower_mark_eV": -8.4, "upper_mark_eV": -1.0}}, "states_at_the_fermi_level_per_eV_per_atom": 0.38, "mean_states_per_eV_per_atom_in_ranges_from_the_fermi_level": {"−1.5 to 0 eV": 0.93, "−0.3 to 0 eV": 0.56, "0 to 0.3 eV": 0.32, "0 to 1.5 eV": 0.36}, "shares_at_the_fermi_level_percent": {"Fe 3d": 59, "Al 3p": 25, "the rest": 15}, "states_at_the_fermi_level_per_eV_per_atom_of_its_element": {"Fe 3d": 0.52, "Al 3p": 0.17}}, "ground_state": {"method": "r²SCAN", "program": "our DFT code", "energy_above_hull_meV_per_atom": 55, "magnetic_order": "ferromagnetic", "kind_of_order_is_decided_in_this_method": false}, "notes_on_the_results": {"notes": ["Within 1.5 eV of the Fermi level the density of states, per eV and atom and averaged over about 0.1 eV, is highest (1.52) at −1.35 eV. It stays above half of that from −2.68 to −0.68 eV, which reaches beyond those 1.5 eV. Within 1.5 eV of the Fermi level it is lowest (0.25) at +1.25 eV.", "The remaining notes are on the crystal's structure and ground state.", "The crystal lies 55 meV per atom above another structure of this formula, one built by analogy with a form of Fe₃Ga₄, in space group C2/m.", "The magnetic order is undecided, since the lowest states are too close to rank with confidence."]}, "run_times": {"this_property": ["Our DFT code, r²SCAN single point with density of states (7 atoms, 12×12×12 k-mesh, 22×22×22 k-mesh for the density of states, spin-polarised): 35 s on 16 vCPUs (AMD EPYC)."]}}